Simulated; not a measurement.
{"formula": "Nb5Ge3", "space_group": "I4/mcm", "property": "dilute substitutional solute", "of": {"solute": "Ni"}, "method": {"name": "r²SCAN supercell, relaxed in a fixed cell and corrected for its strain", "program": "dft", "known_error": "In pure non-magnetic metals, plain r²SCAN missed 22 measured heats of solution by 0.13 eV on average and up to 0.5, 32 changes of volume by 0.6 Å³ and up to 3.8, with transition metals' the worst, and 18 bindings with a vacancy by 0.07 eV and up to 0.2, and all three heats at saturation were 0.3 to 0.7 eV too high; no compound was checked."}, "notes": ["One atom of Ni took the place of one of Ge or Nb in a supercell of 48 atoms that repeats every 10.2 Å, and the atoms were relaxed in the fixed cell. Each of four unlike sites was calculated.", "An element's sites are numbered in the order in which the structure lists them."], "caution": "The crystal's structure or ground state is in some doubt; see the notes after the results.", "values": {"replaces": "Ge", "site": ["Ge", "4a", 0, 0, 0.25], "heat_of_solution_from_its_element_eV": -0.61, "chemical_potential_of_the_replaced_atom_for_that_heat_from_its_element_eV": -1.01, "heat_of_solution_at_saturation_eV": -0.3, "change_of_volume_Å3_per_solute_atom": -3.3}, "structure": {"cell": {"a": 10.188, "c": 5.138}, "sites": [["Nb", "4b", 0, 0.5, 0.25], ["Nb", "16k", 0.0758, 0.2222, 0], ["Ge", "4a", 0, 0, 0.25], ["Ge", "8h", 0.1654, 0.6654, 0]], "relaxed_in": "r²SCAN", "starting_structure": "a calculated one from the Materials Project"}, "ground_state": {"method": "r²SCAN", "program": "dft", "energy_above_hull_meV_per_atom": 13, "magnetic_order": "none"}, "notes_on_the_results": {"notes": ["Its heat of solution on Ge1 is −0.61 eV, counted from ferromagnetic fcc Ni (space group Fm-3m), so dissolving it gives off heat. That is for the growth of the host that favours the solute most, with a chemical potential, counted from the element at 0 K, of −1.01 eV for Ge, in equilibrium with solid Nb₂Ge from Alexandria. The heat would be 0.30 eV on Ge2, 0.36 eV on Nb1 and 0.82 eV on Nb2, in the growth that favours each. So those differences needn't be site preferences. The Ni prefers the site of Ge1 to that of Nb1 by 1.46 eV where the host is grown poorest in Ge, and the site of Ge1 to that of Nb1 by 0.16 eV where it is poorest in Nb. At saturation the heat on Ge1 is −0.30 eV, with chemical potentials, counted from the elements at 0 K, of −0.32 eV for Ni and −1.01 eV for Ge, in equilibrium with solid Nb₂Ge from Alexandria and solid NbNiGe from the Materials Project. That heat depends on how stable solid Nb₂Ge really is, for which only a predicted structure was used. With little or no cost even then, it may dissolve far beyond the dilute limit, or form a compound that isn't listed.", "With the Ni on Ge1, relaxing moves the nearest atoms: 2 Ge by 0.12 Å inwards; 8 Nb by 0.02 Å inwards. The Ni stays on the site, and as nearest neighbours has 2 Ge at 2.45 Å and 8 Nb at 2.69 Å. By the cell's stress and the host's bulk modulus, each atom of Ni would shrink the crystal by 3.3 Å³, or 20% of a mean atom's volume. The Ni has next to no moment.", "On Ge2 the Ni would change the volume by −3.4 Å³, and has 10 Nb at 2.64 to 2.95 Å. On Nb1 it would change the volume by −6.5 Å³, and has 2 Nb at 2.54 Å and 4 Ge at 2.63 Å. On Nb2 it would change the volume by −4.4 Å³, and has 6 Ge at 2.46 to 3.07 Å and 5 Nb at 2.92 to 3.05 Å.", "No site between the atoms was calculated. Each cell was relaxed again after the Ni had been pushed 0.3 Å off its place, so that no symmetry could hold it. That gained no more than 0.02 eV. A lower form may still have been missed. Zero-point motion and the entropy of vibrations are left out.", "The remaining notes are on the crystal's structure and ground state.", "The crystal lies 13 meV per atom above another structure of this formula, one from Alexandria in space group I4/mcm too but with its atoms arranged differently."]}, "run_times": {"this_property": ["Choice of a supercell: 3 s on 16 vCPUs (AMD EPYC).", "r²SCAN single point, 11 runs: from 47 s (48 atoms, 3×3×3 k-mesh, spin-polarised) to 2.6 min (48 atoms, 200 k-points) on 16 vCPUs (AMD EPYC), summing to 14 min.", "r²SCAN relaxation in a fixed cell, 20 runs (48 atoms, 3×3×3 k-mesh): from 23 s (4 steps) to 2.4 min (spin-polarised, 6 steps) on 16 vCPUs (AMD EPYC), summing to 23 min.", "Together these used 9.8 vCPU-hours.", "Its runs, timed or not, include those on the perfect crystal, but not any shared ones behind its elements' energies and its competing phases."]}}